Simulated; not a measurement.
{"material": "amorphous SiO₂/largely crystalline HfO₂ with an oxide layer of 75% La and 25% Tl", "family": "dipole layers between amorphous silica and largely crystalline hafnia", "design": {"dopant": "Tl", "codopant": "La", "share": 75}, "added_cations_1e14_per_cm2": {"La": 5.44, "Tl": 1.81}, "method": "Learned potentials made this structure. NEP89 quenched the two films, and PET-MAD relaxed them, and then, with every mass set to 25 u, melted the middle of the stack at 5000 K, held it at 3200 K for 4.5 ps, cooled it to 1400 K in 9 ps and then to 100 K, and relaxed it. r²SCAN at 500 eV (PAW, Γ point, dipole correction) then relaxed it for up to 12 steps, towards 0.12 eV/Å. Atoms tagged 0 stayed where the potentials put them, and those tagged 2 moved as one body. The undoped stacks' and crystalline oxides' values were calculated beforehand in the DFT code, with the same PAW files. A threshold shift is the vacuum step of a blank, which is the same stack with a layer of HfO₂, less this stack's.", "check_against_measurements": "This method missed its check: for six elements, differences between mean shifts were 0.32 V off, where 0.25 was allowed and predicting no change gives 0.44. That supports a large change's direction, and not its size. The other quantities are unchecked. No measured shift was compared for Tl.", "limits": "There is no silicon channel, gate metal or fixed charge, and the layer was put at the interface by hand. The potentials have no explicit long-range electrostatics. PET-MAD's energies favour large dipoles more than r²SCAN's do, so it probably exaggerates differences between layers. The slab's free faces can set its gap. The melt's height is fixed by an assumed volume for each oxide, which the added thickness mostly repeats.", "note": "This is one small glass. Its step scatters from glass to glass by 0.6 to 1.2 V, depending on the layer, so only the mean of many is a prediction. A state's shares are as the DFT code divides it among the atoms, and another division would give other shares.", "zero_of_the_shifts": "The blank only adds HfO₂ to HfO₂, which should shift nothing, yet its vacuum step lies 0.26 ± 0.05 V from that of the stack with no layer, for an unknown cause. So the zero of these shifts is unsure by about that much, and those from the blank were mostly more negative than the measured ones.", "threshold_shift_of_all_cells_V": {"mean": -0.825, "standard_error": 0.069, "cells": 127, "mean_from_the_stack_with_no_layer": -0.556}, "r2SCAN": {"vacuum_step_hafnia_less_silica_eV": -1.086, "slab_gap_eV": 3.929, "highest_filled_state_shares": {"O": 0.86, "Si": 0.02, "Hf": 0.0, "La": 0.01, "Tl": 0.1}, "lowest_empty_state_shares": {"O": 0.38, "Si": 0.03, "Hf": 0.02, "La": 0.13, "Tl": 0.44}, "threshold_shift_V": -0.375, "largest_force_left_eV_per_angstrom": 0.098, "dopants": {"La": {"effective_coordination_number": 5.11, "oxygen_bond_angstrom": 2.424, "share_of_its_oxygens_on_Si": 0.42, "share_of_its_oxygens_on_Hf": 0.58}, "Tl": {"effective_coordination_number": 6.3, "oxygen_bond_angstrom": 2.875, "share_of_its_oxygens_on_Si": 1.0, "share_of_its_oxygens_on_Hf": 0.0}}, "Si_O_Si_bridges": 43, "oxygens_on_one_Si": 10, "O_O_bonds": 0}, "structure_from_the_learned_potentials": {"cell_angstrom": [10.5, 10.5, 29.0], "elements": "O Si O O O O O O O O O O O Si Si Si O O Si Si O O O O Si Si O Si Si O Si O Si O O O O Si O Si Si O O O Si O O O O O Si O O O O O O O Si O Si O Si O O Si Si Si Si O O O Hf O O Hf Hf O O O O O O O O O O O O Hf O O O Hf O Hf O O O O O O Hf O Hf O O Hf Hf Hf O O Hf O O O Hf Hf O O O O Hf O Hf Hf O Hf O Hf O Hf O O Hf Hf O O O Hf O O O Hf La O La O Tl O Tl La O O La O O O La La O O", "tags": "011001110001000011001101111100011001001110000010100101100001111000110011111211222221112122211112112122211122112122221122112121221122211222111212111111111111111111", "positions_angstrom": [[9.02, 7.674, 5.883], [8.698, 8.235, 12.017], [3.274, 7.036, 10.5], [6.569, 7.898, 8.493], [5.704, 0.952, 7.534], [2.91, 8.974, 12.31], [6.816, 10.271, 9.747], [2.705, 1.86, 9.295], [7.184, 9.766, 5.945], [5.627, 4.313, 5.317], [6.888, 3.154, 7.201], [2.839, 4.624, 9.249], [9.786, 10.264, 5.842], [10.114, 6.482, 6.221], [3.222, 9.884, 6.163], [6.782, 3.162, 5.573], [0.424, 2.088, 13.859], [2.689, 6.48, 13.067], [4.653, 4.762, 6.582], [9.652, 3.538, 5.857], [5.939, 6.124, 10.341], [0.964, 5.928, 10.44], [3.261, 10.345, 7.715], [1.28, 3.288, 10.867], [6.132, 6.449, 11.973], [2.327, 6.142, 9.55], [1.984, 9.977, 10.079], [10.468, 3.698, 13.919], [9.175, 4.836, 8.479], [6.327, 1.685, 5.083], [5.993, 0.391, 6.01], [5.783, 2.25, 9.616], [2.932, 10.299, 11.396], [0.166, 2.249, 5.716], [3.303, 5.57, 6.158], [10.186, 4.473, 12.454], [5.41, 5.811, 7.548], [2.508, 6.942, 6.575], [4.414, 0.209, 10.884], [1.924, 1.266, 13.851], [7.623, 8.978, 9.168], [2.224, 7.022, 8.167], [3.272, 8.268, 6.082], [9.987, 6.098, 7.813], [8.67, 9.215, 6.373], [1.891, 0.118, 5.542], [8.553, 8.435, 10.372], [4.352, 3.371, 7.419], [6.613, 1.273, 11.982], [10.084, 5.055, 5.41], [0.534, 0.724, 6.245], [9.6, 4.268, 9.908], [1.067, 7.062, 5.863], [1.824, 10.494, 14.853], [3.538, 1.074, 17.032], [8.748, 9.251, 7.995], [8.274, 3.358, 5.001], [9.363, 3.619, 7.44], [5.638, 2.512, 8.008], [2.101, 0.866, 12.266], [5.901, 0.861, 10.61], [5.023, 7.577, 12.347], [0.294, 4.545, 10.958], [4.597, 10.316, 5.443], [0.81, 0.624, 7.874], [6.348, 6.304, 8.748], [2.788, 3.239, 10.202], [3.439, 7.466, 12.054], [2.168, 0.381, 8.764], [7.698, 5.417, 8.743], [8.478, 9.677, 12.716], [3.83, 3.374, 11.381], [0.7, 7.652, 18.372], [7.029, 5.981, 19.762], [7.203, 0.801, 19.802], [1.954, 0.78, 23.566], [2.18, 10.206, 19.878], [0.251, 9.115, 20.249], [3.703, 7.179, 23.998], [3.702, 9.986, 23.938], [7.201, 9.988, 23.946], [7.204, 1.929, 23.996], [3.703, 4.737, 23.944], [7.335, 3.448, 20.359], [8.408, 4.076, 18.013], [2.271, 6.63, 19.174], [8.943, 4.783, 21.99], [9.237, 8.6, 18.093], [8.952, 7.505, 22.182], [8.952, 0.783, 23.568], [5.452, 10.031, 21.985], [7.108, 8.73, 20.246], [7.044, 6.995, 17.125], [5.491, 10.295, 19.95], [4.279, 7.687, 17.146], [1.953, 6.031, 23.57], [1.75, 9.384, 18.068], [5.511, 2.897, 18.53], [8.942, 10.032, 21.984], [3.897, 0.99, 19.954], [7.201, 4.739, 23.952], [5.452, 4.783, 21.989], [5.454, 0.782, 23.57], [7.284, 2.123, 16.346], [5.569, 4.431, 19.885], [6.716, 9.541, 15.39], [3.703, 1.927, 23.996], [0.204, 3.368, 22.47], [8.245, 8.484, 16.215], [1.712, 4.836, 19.853], [1.951, 4.779, 21.988], [10.328, 6.102, 19.378], [3.705, 8.617, 22.467], [1.954, 2.252, 22.179], [5.453, 7.504, 22.185], [1.95, 10.028, 21.983], [3.264, 5.954, 17.164], [8.805, 4.911, 19.844], [0.201, 9.987, 23.936], [0.204, 7.179, 23.996], [5.727, 9.498, 18.15], [1.626, 1.415, 18.973], [0.204, 8.616, 22.466], [1.43, 6.909, 16.654], [7.203, 3.372, 22.473], [8.815, 9.89, 19.692], [7.204, 7.181, 23.999], [3.704, 3.368, 22.47], [0.085, 3.731, 20.352], [7.597, 2.213, 18.255], [0.205, 1.928, 23.995], [8.952, 6.033, 23.573], [5.455, 2.255, 22.184], [4.753, 5.743, 18.65], [5.895, 7.447, 18.586], [5.454, 6.032, 23.574], [8.953, 2.256, 22.182], [0.202, 4.737, 23.941], [3.804, 8.938, 20.321], [3.437, 2.353, 18.476], [3.601, 3.772, 20.34], [1.953, 7.502, 22.181], [2.381, 4.116, 18.068], [7.203, 8.622, 22.47], [0.684, 0.63, 16.83], [1.117, 4.607, 14.565], [4.42, 9.727, 16.133], [9.238, 0.906, 18.403], [9.717, 0.636, 10.97], [8.94, 6.864, 15.324], [7.33, 3.627, 11.524], [7.533, 4.898, 15.859], [4.282, 5.057, 15.788], [9.428, 10.018, 15.636], [7.874, 0.768, 14.318], [9.003, 3.671, 14.609], [7.568, 7.094, 12.322], [10.135, 7.676, 12.421], [0.636, 6.954, 14.257], [3.676, 4.302, 13.612], [5.908, 5.168, 12.936], [3.085, 2.239, 14.309]]}, "structure_after_r2SCAN": {"cell_angstrom": [10.5, 10.5, 29.0], "elements": "O Si O O O O O O O O O O O Si Si Si O O Si Si O O O O Si Si O Si Si O Si O Si O O O O Si O Si Si O O O Si O O O O O Si O O O O O O O Si O Si O Si O O Si Si Si Si O O O Hf O O Hf Hf O O O O O O O O O O O O Hf O O O Hf O Hf O O O O O O Hf O Hf O O Hf Hf Hf O O Hf O O O Hf Hf O O O O Hf O Hf Hf O Hf O Hf O Hf O O Hf Hf O O O Hf O O O Hf La O La O Tl O Tl La O O La O O O La La O O", "tags": "011001110001000011001101111100011001001110000010100101100001111000110011111211222221112122211112112122211122112122221122112121221122211222111212111111111111111111", "positions_angstrom": [[9.02, 7.674, 5.883], [8.625, 8.256, 11.949], [3.324, 7.011, 10.461], [6.569, 7.898, 8.493], [5.704, 0.952, 7.534], [2.986, 8.934, 12.273], [6.819, 10.286, 9.72], [2.668, 1.854, 9.315], [7.184, 9.766, 5.945], [5.627, 4.313, 5.317], [6.888, 3.154, 7.201], [2.783, 4.614, 9.208], [9.786, 10.264, 5.842], [10.114, 6.482, 6.221], [3.222, 9.884, 6.163], [6.782, 3.162, 5.573], [0.522, 2.107, 13.746], [2.671, 6.424, 12.991], [4.653, 4.762, 6.582], [9.652, 3.538, 5.857], [5.937, 6.061, 10.338], [0.973, 5.965, 10.442], [3.261, 10.345, 7.715], [1.324, 3.338, 10.94], [6.168, 6.372, 11.966], [2.328, 6.144, 9.538], [1.992, 9.873, 9.998], [10.472, 3.674, 13.873], [9.175, 4.836, 8.479], [6.327, 1.685, 5.083], [5.993, 0.391, 6.01], [5.778, 2.25, 9.601], [2.929, 10.213, 11.305], [0.166, 2.249, 5.716], [3.303, 5.57, 6.158], [10.196, 4.558, 12.452], [5.41, 5.811, 7.548], [2.508, 6.942, 6.575], [4.395, 0.158, 10.785], [1.94, 1.191, 13.676], [7.609, 8.986, 9.141], [2.224, 7.022, 8.167], [3.272, 8.268, 6.082], [9.987, 6.098, 7.813], [8.67, 9.215, 6.373], [1.891, 0.118, 5.542], [8.508, 8.38, 10.313], [4.352, 3.371, 7.419], [6.497, 1.306, 11.94], [10.084, 5.055, 5.41], [0.534, 0.724, 6.245], [9.641, 4.266, 9.896], [1.067, 7.062, 5.863], [1.73, 10.43, 14.66], [3.083, 1.301, 16.72], [8.748, 9.251, 7.995], [8.274, 3.358, 5.001], [9.363, 3.619, 7.44], [5.638, 2.512, 8.008], [2.014, 0.778, 12.091], [5.865, 0.844, 10.552], [5.054, 7.479, 12.353], [0.313, 4.579, 10.956], [4.597, 10.316, 5.443], [0.81, 0.624, 7.874], [6.348, 6.304, 8.748], [2.79, 3.254, 10.187], [3.474, 7.407, 12.025], [2.168, 0.381, 8.764], [7.698, 5.417, 8.743], [8.237, 9.664, 12.605], [3.894, 3.405, 11.298], [0.327, 7.84, 18.06], [6.674, 6.139, 19.347], [6.778, 0.964, 19.432], [1.547, 0.965, 23.207], [1.787, 10.414, 19.544], [-0.151, 9.276, 19.897], [3.296, 7.364, 23.638], [3.296, 10.171, 23.579], [6.795, 10.172, 23.587], [6.798, 2.114, 23.637], [3.297, 4.921, 23.584], [6.941, 3.621, 20.001], [8.08, 4.19, 17.664], [1.882, 6.832, 18.864], [8.537, 4.968, 21.631], [8.816, 8.722, 17.773], [8.546, 7.689, 21.823], [8.546, 0.967, 23.209], [5.045, 10.216, 21.625], [6.704, 8.896, 19.888], [6.713, 7.097, 16.68], [5.08, 10.432, 19.591], [3.962, 7.823, 16.695], [1.547, 6.216, 23.211], [1.354, 9.586, 17.749], [5.11, 3.109, 18.19], [8.536, 10.216, 21.625], [3.519, 1.17, 19.594], [6.794, 4.923, 23.592], [5.046, 4.967, 21.63], [5.048, 0.966, 23.211], [6.832, 2.304, 16.008], [5.179, 4.629, 19.539], [6.443, 9.651, 15.114], [3.296, 2.112, 23.637], [-0.203, 3.552, 22.111], [7.986, 8.573, 15.854], [1.297, 5.034, 19.51], [1.544, 4.963, 21.629], [9.949, 6.253, 19.001], [3.298, 8.801, 22.108], [1.547, 2.437, 21.819], [5.047, 7.688, 21.826], [1.544, 10.212, 21.624], [2.929, 6.122, 16.88], [8.433, 5.058, 19.476], [-0.206, 10.171, 23.577], [-0.202, 7.364, 23.637], [5.323, 9.642, 17.795], [1.22, 1.629, 18.669], [-0.203, 8.8, 22.107], [1.103, 7.093, 16.36], [6.797, 3.557, 22.114], [8.406, 10.055, 19.327], [6.798, 7.365, 23.639], [3.297, 3.552, 22.111], [-0.315, 3.897, 20.003], [7.184, 2.378, 17.916], [-0.202, 2.112, 23.636], [8.545, 6.218, 23.214], [5.049, 2.439, 21.825], [4.333, 6.006, 18.402], [5.578, 7.601, 18.149], [5.048, 6.217, 23.215], [8.547, 2.44, 21.823], [-0.204, 4.922, 23.582], [3.384, 9.125, 19.977], [3.049, 2.564, 18.163], [3.206, 3.959, 19.995], [1.547, 7.686, 21.821], [1.985, 4.32, 17.745], [6.796, 8.806, 22.111], [0.354, 0.848, 16.518], [1.122, 4.553, 14.552], [4.043, 9.951, 15.768], [8.824, 1.054, 18.03], [9.835, 0.505, 10.983], [8.76, 6.944, 15.014], [7.329, 3.596, 11.406], [7.324, 5.021, 15.453], [4.037, 5.1, 15.646], [9.162, 10.144, 15.379], [7.56, 0.886, 14.113], [9.002, 3.56, 14.515], [7.621, 6.996, 12.267], [10.138, 7.885, 12.287], [0.511, 6.901, 14.055], [3.628, 4.211, 13.576], [5.988, 5.113, 12.988], [3.272, 1.983, 14.028]]}, "run_times": ["melt and quench of 2 cells with the learned potential PET-MAD, 64 runs (162 atoms): 4,202 to 8,250 s each on 4 vCPUs (AMD EPYC).", "r²SCAN relaxation, 127 runs (162 atoms): 141 to 1,299 s each on 16 vCPUs (AMD EPYC, Intel Xeon).", "HSE06 single point, 4 runs (162 atoms): 503 to 770 s each on 16 vCPUs (AMD EPYC, Intel Xeon)."]}